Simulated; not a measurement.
{"material": "amorphous Ga₂O₃", "defect": "Al in place of Ga", "method": "These results are calculated by density functional theory, in the hybrid HSE06 unless a key names another functional. The film is modelled by 6 periodic cells, with no surface, which were chosen from 8 for a low energy and a wide gap. First the learned potential PET-MAD-S 1.6 quenched them from the melt at about 50 K/ps, with springs to keep hot anions from pairing. r²SCAN then aged each by keeping whichever of over 100 local disturbances lowered it, and r²SCAN+rVV10 relaxed it to zero stress. Plain r²SCAN then relaxed its atoms once more. Each site is a random Ga atom of a cell. The film only relaxes about the defect, and isn't melted or annealed with it, so an impurity that was there during growth may be bonded otherwise. Our plane-wave PAW DFT code relaxed each charge at fixed volume and spin, first in r²SCAN (500 eV) from distorted starts and from the neighbouring charges' structures, and then in HSE06 (450 eV) from the best of those, at the k-point (¼, ¼, ¼), with Γ too for the band edges. Spin–orbit coupling and zero-point motion are left out. Charged cells have Kumagai and Oba's correction, and vertical levels that of Gake et al., both in our own code, with the film's dielectric constants from perturbation theory in r²SCAN, at Γ in one to three of its cells.", "known_error": "In our tests, mostly on vacancies, H and main-group guests in oxides and nitrides, a site's thermodynamic level in HSE06 moved by 0.05 eV in VASP at the same structures (root mean square), by 0.2 in a cell four times as large, and by 0.2 with 60% more starts, which moved a mean of six sites by 0.1. Most hardly moved, and a few by 1 eV or more. Those starts moved HSE06's vertical levels by 0.4 eV, and formation energies in both HSE06 and r²SCAN by 0.2, apart from two sites in Si₃N₄. Where we compared them, HSE06's gaps of such cells lay from about 1.5 eV under measured ones (SiO₂ and AlN) to about 1 over (Nb₂O₅), so whether a level near an edge is in a real film's gap isn't settled.", "check_against_measurements": "In HSE06, eleven vertical levels in amorphous oxides were 0.9 eV from measured absorption, photoemission and detrapping energies (root mean square), which misses our bar of 0.6, though an absorption also has the attraction that these leave out. The error in a change was 1.2 eV, against 2.1 for predicting none. HSE06's thermodynamic levels in two silicate glasses failed against redox potentials in melts: under 80% of pairs were in order, and changes were worse than predicting none. A melt compensates each charge and these cells don't, and the errors follow the defect's charge, by about 1 eV for each unit.", "definitions": "A level is the Fermi level at which two relaxed charges are equal in energy, whatever barrier lies between them. A vertical level keeps the atoms of its first charge, and has no attraction between electron and hole. Each method's edges are its own highest filled and lowest empty levels of the same cell with nothing added. They can be tail states, and they and the film's own traps can lie on the miscoordinated atoms that a fast quench leaves. U is the level at which a charge gains an electron less that at which it loses one. It is given only at sites where every carrier is on or beside the defect, and the spin on the Al changes in both steps with no bond between anions made or broken, so its mean needn't be the difference of the mean levels. A carrier counts as spread if under about half of it lies in a sphere of 15 atoms' volume. So small a cell can't hold a shallow, hydrogen-like state. A state with no unpaired electron is spin-restricted. Each method has its own state of each charge, which is the lowest that it found, except that one with a spread carrier has to be 0.7 eV lower to count, and one with a carrier trapped elsewhere 0.5 eV. Charges that weren't tried can be lower, as the film itself can trap further carriers. A bond is any contact within 0.45 Å of the covalent radii's sum that no third atom bridges at over 80°. Formation energies have the Fermi level at the method's own valence edge, and exchange atoms with fcc Al and α-Ga. They leave out what the glass itself gained, where undoing the defect shows a gain. If the Al held all the change, its formal valence would be the charge plus 3. An atom's spin or share is that in its Voronoi cell.", "charges_tried": ["+1", "0", "−1"], "site": "2 of 6", "place_angstrom": [1.49, 1.57, 4.85], "bonds_of_the_Ga_that_was_there_in_r2scan": "O at 1.81, O at 1.83, O at 1.91, O at 2.05, O at 2.20 Å", "the_host_cells_atoms_by_number_of_bonds_in_r2scan": {"Ga": {"4": 19, "5": 19, "6": 4}, "O": {"2": 2, "3": 53, "4": 8}}, "structure_before_relaxing_made_from_the_r2scan_host": {"lattice_angstrom": [[10.772, 0.074, 0.26], [0.074, 10.744, 0.221], [0.26, 0.223, 10.659]], "positions_angstrom": {"Ga1": [8.66, 9.15, 8.93], "Ga2": [5.09, 0.14, 0.2], "Ga3": [2.61, 4.61, 4.23], "Ga4": [6.27, 3.37, 10.54], "Ga5": [1.39, 2.46, 10.1], "Ga6": [2.58, 6.67, 6.36], "Ga7": [7.23, 2.0, 4.93], "Ga8": [5.84, 1.56, 8.2], "Ga9": [10.03, 5.46, 1.34], "Ga10": [8.7, 2.37, 1.81], "Ga11": [0.92, 3.1, 2.36], "Ga12": [4.63, 1.23, 5.63], "Ga13": [4.9, 5.85, 9.79], "Ga14": [5.24, 5.26, 2.27], "Ga15": [0.95, 8.96, 5.02], "Ga16": [7.4, 4.46, 7.57], "Ga17": [3.65, 9.39, 5.98], "Ga18": [5.76, 6.94, 7.0], "Ga19": [5.61, 9.08, 8.8], "Ga20": [10.11, 10.98, 7.26], "Ga21": [9.74, 5.95, 9.29], "Ga22": [10.93, 10.79, 10.36], "Ga23": [0.41, 8.39, 1.91], "Ga24": [4.31, 2.28, 2.69], "Ga25": [3.27, 7.55, 3.47], "Ga26": [2.95, 7.79, 0.25], "Ga27": [2.09, 5.26, 9.38], "Ga28": [6.81, 7.63, 3.38], "Ga29": [5.12, 10.07, 3.13], "Ga30": [4.14, 4.08, 7.22], "Ga31": [7.16, 9.95, 5.97], "Ga32": [2.99, 10.2, 9.19], "Ga33": [10.86, 6.23, 4.3], "Ga34": [8.72, 1.88, 9.46], "Ga35": [8.7, 7.21, 5.88], "Ga36": [10.79, 3.38, 7.6], "Ga37": [7.86, 4.56, 4.27], "Ga38": [0.92, 8.17, 8.23], "Ga39": [8.25, 9.91, 1.34], "Ga40": [9.87, 0.3, 3.76], "Ga41": [7.17, 7.0, 0.48], "O42": [4.91, 7.31, 8.68], "O43": [9.12, 5.75, 4.71], "O44": [6.49, 4.9, 9.56], "O45": [9.9, 7.72, 8.8], "O46": [0.0, 9.32, 3.41], "O47": [5.4, 2.18, 4.23], "O48": [10.19, 9.26, 0.9], "O49": [7.25, 8.33, 9.73], "O50": [1.88, 8.6, 6.65], "O51": [7.67, 6.41, 7.15], "O52": [7.63, 8.35, 4.84], "O53": [10.49, 6.78, 2.52], "O54": [9.76, 1.83, 7.86], "O55": [1.87, 6.68, 4.57], "O56": [4.22, 7.48, 5.95], "O57": [7.63, 2.39, 0.34], "O58": [6.4, 0.94, 6.41], "O59": [3.78, 5.7, 3.22], "O60": [2.92, 0.62, 5.48], "O61": [0.81, 2.96, 5.79], "O62": [2.79, 2.83, 3.59], "O63": [4.08, 10.0, 7.77], "O64": [4.41, 2.29, 7.21], "O65": [3.24, 6.23, 10.67], "O66": [2.99, 4.82, 6.01], "O67": [8.68, 9.83, 7.24], "O68": [0.93, 4.59, 3.46], "O69": [6.25, 10.74, 9.34], "O70": [5.49, 6.38, 0.83], "O71": [2.75, 9.14, 4.31], "O72": [7.65, 3.6, 5.84], "O73": [6.44, 10.37, 1.71], "O74": [6.34, 8.75, 7.12], "O75": [7.81, 8.09, 1.88], "O76": [0.24, 10.02, 8.37], "O77": [5.3, 10.18, 4.97], "O78": [8.8, 10.69, 10.13], "O79": [8.27, 0.46, 4.75], "O80": [1.9, 0.68, 9.81], "O81": [10.39, 1.86, 10.51], "O82": [0.31, 10.75, 5.48], "O83": [5.05, 8.21, 3.03], "O84": [5.1, 2.04, 10.06], "O85": [1.62, 6.39, 7.92], "O86": [5.66, 5.04, 6.9], "O87": [9.98, 3.72, 1.88], "O88": [4.32, 9.54, 10.5], "O89": [10.46, 7.62, 5.7], "O90": [0.43, 1.56, 3.26], "O91": [6.69, 5.75, 3.37], "O92": [9.4, 4.57, 8.15], "O93": [3.77, 4.57, 8.93], "O94": [4.09, 0.6, 1.95], "O95": [7.28, 2.7, 8.48], "O96": [0.46, 5.71, 10.17], "O97": [2.0, 8.68, 9.66], "O98": [8.96, 0.56, 2.13], "O99": [8.76, 5.98, 10.94], "O100": [7.85, 2.97, 3.35], "O101": [5.19, 3.55, 1.62], "O102": [2.24, 8.05, 1.91], "O103": [1.3, 3.58, 8.66], "O104": [1.89, 3.05, 0.83], "Al105": [1.49, 1.57, 4.85]}}, "gap_in_hse06_ev": 3.72, "gap_in_r2scan_ev": 2.51, "levels": [{"charges": "+1/0", "above_valence_edge_in_hse06_ev": 0.48, "below_conduction_edge_in_hse06_ev": 3.24, "above_valence_edge_in_r2scan_ev": -0.16, "notes_on_hse06": ["Here the spin changes on the atoms beside the Al, and hardly on the Al itself."]}, {"charges": "0/−1", "above_valence_edge_in_hse06_ev": null, "below_conduction_edge_in_hse06_ev": null, "notes_on_hse06": ["Here there is no value, as a carrier is spread over the cell at charge −1."]}], "vertical_levels": [{"from_charge": "+1", "to_charge": "0", "above_valence_edge_in_hse06_ev": 1.92, "below_conduction_edge_in_hse06_ev": 1.8}], "states_in_hse06": [{"charge": "+1", "unpaired_electrons": 1, "carriers": "on or beside the defect", "lowest_of_the_charges_tried_at_fermi_levels": "below 0.48 eV", "formation_energy_in_r2scan_ev": -2.76, "correction_included_in_hse06_ev": 0.11, "bonds_of_the_added_Al": "O at 1.74, O at 1.81, O at 1.90, O at 1.97, O at 2.02 Å", "atoms_with_most_spin": [{"atom": "O61", "spin": 0.9, "from_the_added_atom_angstrom": 1.9, "bonds": "Al at 1.90, Ga at 1.93 Å"}], "other_minima": [{"uncorrected_energy_over_this_in_hse06_ev": -0.28, "unpaired_electrons": 1, "carriers": "some trapped elsewhere in the film"}, {"uncorrected_energy_over_this_in_hse06_ev": 0.06, "unpaired_electrons": 1}], "unpaired_electrons_tried_in_either_method": [1], "starts": {"HSE06": 4, "r²SCAN": 9}, "largest_force_ev_per_angstrom": 0.038, "relaxed_positions_of_atoms_that_moved_over_0.15_angstrom": {"Ga36": [10.74, 3.37, 7.74], "O61": [0.89, 2.84, 5.85], "Al105": [1.59, 1.48, 4.72]}}, {"charge": "0", "unpaired_electrons": 0, "lowest_of_the_charges_tried_at_fermi_levels": "above 0.48 eV", "formation_energy_in_r2scan_ev": -2.93, "bonds_of_the_added_Al": "O at 1.73, O at 1.77, O at 1.84, O at 1.97, O at 2.17 Å", "unpaired_electrons_tried_in_either_method": [0], "starts": {"HSE06": 1, "r²SCAN": 7}, "largest_force_ev_per_angstrom": 0.037, "relaxed_positions_of_atoms_that_moved_over_0.15_angstrom": {"O61": [0.88, 2.81, 5.85]}}, {"charge": "−1", "unpaired_electrons": 1, "carriers": "some spread over the cell", "bonds_of_the_added_Al": "O at 1.73, O at 1.77, O at 1.84, O at 1.97, O at 2.14 Å", "atoms_with_most_spin": [{"atom": "Ga28", "spin": 0.03, "from_the_added_atom_angstrom": 7.2, "bonds": "O at 1.83, O at 1.87, O at 1.88, O at 1.89 Å"}], "unpaired_electrons_tried_in_either_method": [1], "starts": {"HSE06": 2, "r²SCAN": 11}, "largest_force_ev_per_angstrom": 0.03, "relaxed_positions_of_atoms_that_moved_over_0.15_angstrom": {"O61": [0.89, 2.81, 5.84]}}]}